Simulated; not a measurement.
{"formula": "V5Al2H2", "space_group": "C2/m", "property": "plasma frequency and Fermi velocity", "method": {"name": "r²SCAN", "program": "The DFT code and BoltzTraP2 26.3.1", "known_error": "In our tests on 28 metals, its plasma frequencies missed the measured ones by 13% in the median and were mostly too high, most of all in the magnets Fe and FeSn, at 1.7 and 2.6 times the measured."}, "notes": ["BoltzTraP2 interpolated the bands from 764 irreducible k-points. The sums over the Fermi surface are at 300 K, without spin–orbit coupling. The plasma frequency is Drude's, unscreened. All electrons are taken to have one mean free path λ, which isn't calculated. Correlations that make electrons heavier are left out.", "These are the figures of the magnetic order that is given, and can change much with that order.", "The remaining notes are on the crystal's structure and ground state.", "r²SCAN can give a metal moments that are too large, or that the real one lacks, and can choose the wrong order."], "structure": {"cell": {"a": 9.348, "b": 3.171, "c": 7.069, "beta": 96.31}, "sites": [["V", "2a", 0, 0, 0], ["V", "4i", 0.1551, 0, 0.4268], ["V", "4i", 0.2999, 0, 0.848], ["Al", "4i", 0.429, 0, 0.2931], ["H", "4i", 0.1865, 0, 0.0365]], "relaxed_in": "r²SCAN", "starting_structure": "a calculated one from the Alexandria database"}, "values": {"plasma_frequency_eV": 1.95, "rms_fermi_velocity_1e5_m_per_s": 1.72, "resistivity_times_mean_free_path_1e-16_ohm_m2": 24.8, "lowest_plasma_frequency_eV": 1.24, "highest_plasma_frequency_eV": 2.65, "resistivity_times_mean_free_path_along_best_axis_1e-16_ohm_m2": 14.5, "resistivity_times_mean_free_path_along_worst_axis_1e-16_ohm_m2": 51.6}, "ground_state": {"method": "r²SCAN", "program": "dft", "energy_above_hull_meV_per_atom": 56, "magnetic_order": "antiferromagnetic"}, "notes_on_the_results": {"notes": ["The plasma frequency is 2.65 eV along b, 1.70 at 6° from [101] and 1.24 at 10° from [10−1], with a root mean square of 1.95. On their own k-mesh, these sums have 0.57 states per eV and atom at the Fermi level.", "The resistivity times λ is 14.5 × 10⁻¹⁶ Ω m² along b, 30.8 at 4° from [101] and 51.6 at 12° from [10−1], with a harmonic mean of 24.8."]}, "run_times": {"this_property": ["r²SCAN single point with band energies, 6 runs (18 atoms, 480 k-points, spin-polarised): from 18 s (bands at 112 k-points) to 30 s (bands at 320 k-points) on 16 vCPUs (AMD EPYC), summing to 2.7 min.", "BoltzTraP2, band interpolation and Boltzmann transport, 3 runs (18 atoms, 20 bands): from 5 s (112 irreducible k-points) to 7 s (764 irreducible k-points) on 4 vCPUs (AMD EPYC), summing to 19 s.", "Together these used 44 vCPU-minutes."]}}